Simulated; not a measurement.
{"formula": "Bi2TeS2", "space_group": "R3m", "property": "point defect", "of": {"defect": "N on Te's site"}, "method": {"name": "r²SCAN+rVV10 supercell at one k-point, searched from several starting structures in PBEsol, corrected for its size, and set against HSE06's band edges", "program": "VASP 6.6.1, with our DFT code for the band edges and the permittivity, and pydefect 0.10.1 for the correction", "known_error": "Twenty-four acceptors' levels were 0.26 eV from measured ones on average, and mostly too deep; formation energies were 0.5 eV off for Schottky and Frenkel pairs, nearly all in halides, and a like calculation of neutral oxygen vacancies was 0.8 eV off."}, "notes": ["Charges from +3 to −1 were calculated, in a supercell of 50 atoms whose images lie 10.9 Å apart. There, at one mean-value k-point, away from Γ, VASP relaxed 15 defect structures with PBEsol, and then, with r²SCAN+rVV10, the best at each charge that the defect held. A relaxation stops, often at its first step in the second functional, once it is predicted to gain under 4 meV more in the first or 8 meV in the second, and that gain is counted. One that runs out of steps may have up to 50 meV left. The size correction (after Kumagai and Oba) uses a static permittivity of 14 to 89 by axis.", "N₂ is taken as no richer than at 1000 K and 1 bar, and all else is at 0 K.", "The remaining notes are on the crystal's structure and ground state.", "The ground state's two gaps alone don't show whether spin–orbit coupling has inverted the bands.", "Without spin–orbit coupling, the gap in r²SCAN+rVV10 of a compound of Pb, Bi or Po can be far wider than the real one, as it is in PbTe and Bi₂Te₃.", "With spin–orbit coupling a gap in r²SCAN+rVV10 is usually too narrow, unless the bands are inverted, so it needn't be nearer the real one than the gap without."], "caution": "Some of these results are doubtful; see the notes after them.", "structure": {"cell": {"a": 4.135, "c": 29.173}, "sites": [["Bi", "3a", 0, 0, 0], ["Bi", "3a", 0, 0, 0.2097], ["Te", "3a", 0, 0, 0.3957], ["S", "3a", 0, 0, 0.6035], ["S", "3a", 0, 0, 0.829]], "relaxed_in": "r²SCAN+rVV10", "starting_structure": "a calculated one, made by putting other elements into a structure from the Materials Project or the Crystallography Open Database and relaxing it with the learned potential PET-OMat"}, "values": {"host_band_gap_eV": 1.16, "stable_charges": [1, -1], "further_charges_may_be_stable": true, "transition_levels": [{"charges": "+1/-1", "above_valence_band_eV": 0.06, "below_conduction_band_eV": 1.1}], "formation_energy_with_fermi_level_at_valence_band_top_eV": {"+2": 3.46, "+1": 3.39, "-1": 3.5}, "formation_energy_with_fermi_level_in_mid_gap_eV": 2.93, "growth_for_these_energies": {"favours_the_defect": "most", "chemical_potentials_from_elements_at_0_K_eV": {"N": -1.03, "Te": -0.47}, "in_equilibrium_with": ["the phases into which the crystal would decompose, in its place", "elemental Bi", "N₂ gas at 1000 K and 1 bar", "solid Bi₂S₃ from the Materials Project", "solid Bi₂Te₂S from the Materials Project"]}}, "ground_state": {"method": "r²SCAN+rVV10", "program": "our DFT code", "energy_above_hull_meV_per_atom": 21, "magnetic_order": "none"}, "notes_on_the_results": {"notes": ["Aligned by the mean electrostatic potential, HSE06's valence-band top lies 0.18 eV below r²SCAN+rVV10's, and its conduction-band bottom 0.06 eV above r²SCAN+rVV10's, whose gap is 0.92 eV with the supercell's settings. These values leave out spin–orbit coupling, which narrows the ground state's gap by 0.73 eV. Unless it is said below, a deep level stays put while those edges move, so its depth changes by that edge's shift.", "The level (+1/−1) takes more than one electron at once, but there the charge 0 lies 0.05 eV higher by a hydrogen-like estimate, so near that a negative U isn't shown.", "At a charge of −1, it has 3 Bi at 2.22 Å, where Te had 3 Bi at 3.00 Å, and lies 1.1 Å off the site. At a charge of +1, it has 3 Bi at 2.22 Å, where Te had 3 Bi at 3.00 Å, and lies 1.1 Å off the site, and 2 S atoms have moved 1.2 Å towards the defect's site, and two S have formed a bond of 2.08 Å.", "These energies put the crystal 21 meV per atom above its competing phases of other formulas, which is within the functional's error, so it is taken as level with them, which narrows the chemical potentials' range or fixes them.", "These further numbers aren't settled. A state at a charge of +3 isn't counted, since a carrier is too loosely held for this method to be trusted on its energy. If it is counted, then by r²SCAN+rVV10's own states, at +3, +2, +1, 0 and −1, (+3/+1) lies 0.01 eV above the valence-band top. A carrier in a wide orbital is counted from its band edge there, and moves with it from r²SCAN to HSE06. The energy of so spread a hole depends on the cell. At its one k-point, the perfect crystal's highest filled level lies 0.19 eV below the valence-band top.", "At a charge of +2, where it isn't stable, the last carriers may be the band's own, which only so small a cell holds near the defect. The level (+1/−1) lies so near the valence-band top that the charge +1 may not be stable. Only the nearest neighbours are listed, so longer bonds may be left out."]}, "run_times": {"this_property": ["Our DFT code, r²SCAN single point, 2 runs (5 atoms): 4 s (100 k-points) and 9 s (338 k-points) on 4 vCPUs.", "Our DFT code, r²SCAN single point with band energies, 3 runs (5 atoms): from 5 s (200 k-points, bands at 7 k-points) to 20 s (200 k-points, bands at 104 k-points) on 4 vCPUs (Intel Xeon), summing to 31 s.", "Our DFT code, HSE06 single point with band energies (5 atoms, 121 k-points, bands at 4 k-points): 70 s on 16 vCPUs (Intel Xeon).", "Our DFT code, r²SCAN DFPT Γ-point phonons, permittivity and Born charges with their ground state (5 atoms, 200 k-points, 675-point k-mesh for the density and further k-points of its own for the field's response): 1.7 min on 4 vCPUs (AMD EPYC).", "pydefect, finite-size charge corrections, 20 runs: 1 to 4 s each on 4 vCPUs (AMD EPYC), summing to 51 s.", "Its runs, timed or not, include those on the perfect crystal, and any on an element, but not those behind its hull of competing phases."]}}